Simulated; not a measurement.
{"formula": "TlCr5Se8", "space_group": "C2/m", "property": "relaxed structure and ground state", "method": {"name": "revPBE", "program": "dft", "in_general": "The crystal is relaxed with density functional theory in a plane-wave PAW code, using revPBE, a GGA functional, with spin. DFT starts from a learned potential's guess (PET-MAD or PET-OMat) where that lies near the starting structure, and from the starting structure too where the guess goes far. A few collinear magnetic orders are tried wherever a moment survives, and the relaxation keeps the starting symmetry unless such an order lowers it. All this is at 0 K, for perfectly ordered crystals, without zero-point energy, spin–orbit coupling, a Hubbard U or long-range dispersion forces.", "caveats": ["Spin–orbit coupling, which is left out, may narrow or close this gap. In our tests on 202 insulators with thallium, pooled over methods from PBE and r²SCAN to hybrids and G₀W₀, it took 0.15 eV off the gap in the median, and up to 1.0."]}, "values": {"volume_Å3_per_atom": 22.51, "density_g_per_cm3": 5.78, "formation_energy_eV_per_atom": -0.524, "band_gap_eV": 0.54, "least_direct_gap_eV": 0.72, "magnetic_order": "antiferromagnetic", "net_spin_moment_μB_per_formula_unit": 0.0, "largest_atomic_spin_moment_μB": 2.81}, "structure": {"cell": {"a": 19.298, "b": 3.715, "c": 9.148, "beta": 106.05}, "sites": [["Tl", "2a", 0, 0, 0], ["Cr", "2d", 0, 0.5, 0.5], ["Cr", "4i", 0.1598, 0, 0.4845], ["Cr", "4i", 0.2057, 0, 0.829], ["Se", "4i", 0.0753, 0, 0.6521], ["Se", "4i", 0.2593, 0, 0.3427], ["Se", "4i", 0.3278, 0, 0.0168], ["Se", "4i", 0.4145, 0, 0.6693]], "relaxed_in": "revPBE", "starting_structure": "a measured one from the Crystallography Open Database", "before_relaxation": {"space_group": "C2/m", "cell": {"a": 18.699, "b": 3.594, "c": 8.942, "beta": 104.7}, "sites": [["Tl", "2a", 0, 0, 0], ["Cr", "2d", 0, 0.5, 0.5], ["Cr", "4i", 0.1571, 0, 0.4819], ["Cr", "4i", 0.2046, 0, 0.8336], ["Se", "4i", 0.0738, 0, 0.6613], ["Se", "4i", 0.2604, 0, 0.3425], ["Se", "4i", 0.3319, 0, 0.007], ["Se", "4i", 0.415, 0, 0.6789]]}}, "measured": ["Measured at an unlisted temperature: a = 18.699 Å, b = 3.594 Å, c = 8.942 Å and β = 104.70° (Klepp and Boller, Journal of Solid State Chemistry 48, 388, 1983; COD 1536714). The relaxed volume is 8.4% larger. In the measured cell, the relaxed fractional coordinates put every atom within 0.13 Å of its measured place."], "notes_on_the_results": {"notes": ["Relaxed TlCr₅Se₈: space group C2/m, 14 atoms in the primitive cell, 22.51 Å³ per atom, 5.78 g/cm³", "Neighbours: Tl has 10 Se (4 at 3.54 and 6 at 3.85 Å) and 2 Tl at 3.71 Å. Cr1 has 6 Se (4 at 2.53 and 2 at 2.56 Å) [CrSe₆ octahedron, angles 85 to 95°]. Cr2 and Cr3 have 6 Se at 2.50 to 2.65 Å and 1 Cr at 3.03 Å [CrSe₆ octahedron, angles 84 to 96°]. Se1 has 4 Cr (3 at 2.53 and 1 at 2.59 Å) and 1 Tl at 3.85 Å. Se2 has 5 Cr (1 at 2.60, 2 at 2.64 and 2 at 2.65 Å). Se3 and Se4 have 3 Cr at 2.50 to 2.56 Å and 2 Tl at 3.54 to 3.85 Å.", "Formation energy: −0.524 eV per atom, from hcp Tl (space group P6_3/mmc), antiferromagnetic bcc Cr (space group Im-3m) and trigonal Se (space group P3_121).", "Magnetism: antiferromagnetic, with no net moment. Spins are opposed in all of the Cr2–Cr3 pairs at 3.03 Å and in none of the Cr3–Cr3 pairs at 3.63 Å. The moments within atomic spheres, whose radii are about 0.4 of each atom's shortest bond and so grow with it, are Cr1 ±2.81, Cr2 ±2.80, Cr3 ±2.79, Se1 ±0.07, Se3 ±0.13, Se4 ±0.11 μB.", "This is the lowest state found from 29 collinear starts. On the structure relaxed from parallel spins, rougher runs with fewer k-points give the states these energies in meV per Cr, by the share of pairs that are opposed: parallel, 0; this order (all of Cr2–Cr3 at 3.18 Å, none of Cr3–Cr3 at 3.62 Å, none of Cr1–Cr2 at 3.62 Å, all of Cr2–Cr2 at 3.92 Å, all of Cr1–Cr3 at 4.67 Å and all of Cr2–Cr3 at 4.89 Å), +4.6; none of Cr2–Cr3 at 3.18 Å, none of Cr3–Cr3 at 3.62 Å, none of Cr1–Cr2 at 3.62 Å, all of Cr2–Cr2 at 3.92 Å, none of Cr1–Cr3 at 4.67 Å and none of Cr2–Cr3 at 4.89 Å, +9.7. With each relaxed and with the full k-points, this state lies 4.3 meV per Cr below parallel spins. The list leaves out further states, from +10.5 up.", "Band gap (revPBE): 0.54 eV, indirect. The least direct gap is 0.72 eV. That is in the zone of the magnetic cell, which is twice as large as the crystal's primitive cell and folds its bands. Spin–orbit coupling, which is left out, may narrow or close this gap. In our tests on 202 insulators with thallium, pooled over methods from PBE and r²SCAN to hybrids and G₀W₀, it took 0.15 eV off the gap in the median, and up to 1.0."]}, "run_times": {"this_calculation": ["revPBE single point, 11 runs (14 atoms): from 10 s (40 k-points, spin-polarised) to 52 s (60 k-points, spin-polarised, light settings) on 4 vCPUs, summing to 5.3 min.", "revPBE single point, 23 runs (spin-polarised): from 8 s (28 atoms, 40 k-points, light settings) to 27 s (56 atoms, 20 k-points, light settings) on 16 vCPUs, summing to 5.0 min.", "revPBE relaxation, 7 runs (spin-polarised): from 14 s to 29 s (both of those: 14 atoms, 150 k-points, 2 steps) on 16 vCPUs, summing to 2.5 min.", "revPBE single point with band energies, 2 runs (28 atoms, 75 k-points, spin-polarised): 55 s (bands at 35 k-points) and 67 s (bands at 83 k-points) on 16 vCPUs.", "Together these used 2.9 vCPU-hours."]}}